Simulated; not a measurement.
{"formula": "Ba2TiOF6", "space_group": "Cc", "property": "surface energy and band edges", "of": {"face": "(2 0 -1)", "terminations": ["F (out of OF), with BaF at 1.07 Å, TiF at 1.45 Å, F at 1.71 Å, F at 1.97 Å, Ba at 2.44 Å, F at 2.53 Å, OF at 2.74 Å and BaF at 3.84 Å beneath it as cut", "O (out of OF), with F at 0.18 Å, Ba at 0.27 Å, F at 0.74 Å, F at 1.00 Å, TiF at 1.26 Å, BaF at 1.65 Å, OF at 2.74 Å and F at 2.96 Å beneath it as cut"]}, "method": {"name": "r²SCAN on a slab", "program": "dft"}, "notes": ["The cut shares one plane's atoms unevenly between the two sides, and a face that ends in a whole plane can have very different values.", "The cut breaks 18.0 Ba–F (2.68 to 3.05 Å), 1.8 Ba–O (2.90 Å) and 1.8 Ti–O (2.07 Å) bonds per nm², for the two new faces together.", "The slab's two sides differ, so its energy and stress are their means, and any pair of numbers is in the order of the terminations.", "The slab is bare and stoichiometric. A learned potential (PET-OMat) chose its cut.", "The remaining notes are on the crystal's structure and ground state.", "In a wide-gap oxide of Ti, V, Nb, Ta, Mo or W, the gap in r²SCAN is typically 0 to 15% below the measured edge of absorption, by our tests."], "caution": "Some of these results are doubtful; see the notes after them.", "structure": {"cell": {"a": 11.411, "b": 9.306, "c": 7.224, "beta": 126.73}, "sites": [["Ba", "4a", 0, 0.1203, 0], ["Ba", "4a", 0.2027, 0.3265, 0.655], ["Ti", "4a", 0.3767, 0.0063, 0.569], ["O", "4a", 0.3723, 0.0632, 0.7934], ["F", "4a", 0.0018, 0.1456, 0.3719], ["F", "4a", 0.0584, 0.4053, 0.1771], ["F", "4a", 0.1872, 0.0863, 0.8903], ["F", "4a", 0.2814, 0.1823, 0.3906], ["F", "4a", 0.3165, 0.4585, 0.0477], ["F", "4a", 0.4769, 0.1687, 0.209]], "relaxed_in": "r²SCAN", "starting_structure": "a measured one from the Crystallography Open Database", "slab": {"atoms": 60, "thickness_A": 16.6, "surface_cell": {"a": 7.56, "b": 7.56, "gamma": 104.0}}}, "values": {"mean_surface_energy_J_per_m2": null, "ionisation_energy_eV": null, "electron_affinity_eV": null}, "ground_state": {"method": "r²SCAN", "program": "dft", "energy_above_hull_meV_per_atom": 7, "magnetic_order": "none"}, "notes_on_the_results": {"notes": ["As cut, the slab has an electric field inside, from a polar cut or from charge that passes between its sides, and it wasn't relaxed. Another termination of this face needn't have one. Such a field tilts a slab's levels, and makes its energy depend on its thickness. So its figures are unreliable, and none is given as a value."], "on_the_method": {"known_error": "None applies, since it gives no value."}}, "run_times": {"this_property": ["The learned potential PET-OMat, first guess at the structure, which DFT may not use (20 atoms): 8 s on 4 vCPUs (Intel Xeon).", "The learned potential PET-OMat, screening and relaxations of candidate slabs, 5 runs (at most 128 atoms): from 2.1 min (1 face) to 13 min (12 faces) on 16 vCPUs, summing to 24 min.", "r²SCAN relaxation in a fixed cell, 2 runs (6 k-points, cell with vacuum, 9 steps): 47 s (60 atoms) and 1.7 min (100 atoms) on 16 vCPUs (AMD EPYC).", "r²SCAN single point, 15 runs: from 20 s (40 atoms, 30 k-points) to 7.0 min (60 atoms, 64 k-points, cell with vacuum) on 16 vCPUs (AMD EPYC), summing to 27 min.", "r²SCAN single point, 5 runs (20 atoms): from 19 s to 34 s (both of those: 45 k-points) on 4 vCPUs (AMD EPYC), summing to 2.1 min.", "r²SCAN single point with band energies (100 atoms, 9 k-points, bands at 17 k-points, cell with vacuum): 3.0 min on 16 vCPUs (AMD EPYC).", "r²SCAN single point with band energies, 2 runs (20 atoms, bands at 1 k-point): 14 s (3×3×3 k-mesh) and 16 s (18 k-points) on 4 vCPUs (AMD EPYC).", "HSE06 single point with band energies (20 atoms, 18 k-points, bands at 2 k-points): 30 s on 16 vCPUs (AMD EPYC).", "HSE06 single point (60 atoms, 4 k-points, cell with vacuum): 21 min on 16 vCPUs (AMD EPYC).", "Together these used 21 vCPU-hours.", "These runs were for 7 cuts of its faces together."]}}